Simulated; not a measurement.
{"formula": "V2RhPd2Pt", "space_group": "Pmc2_1", "property": "relaxed structure and formation energy", "method": {"name": "r²SCAN", "program": "dft", "known_error": "On magnetic metals in our tests, it missed measured formation enthalpies by 0.08 eV per atom and volumes by 2% on average. Its competing phases and elements may have used any of our builds. Put on one zero, their energies agreed within 0.13 meV per atom in nine of ten, but about one magnetic run in fifty ended in another state."}, "notes": ["A learned potential took the relaxation's first steps, and DFT finished it. No distortion of lower symmetry was looked for, except any that an order of spins or orbitals brings, so the crystal may be unstable against one.", "The values with spin–orbit coupling rest on a further run, with no atom moved and the spins started along c. All the others leave it out.", "The hull is built from a list of measured and predicted phases of these elements, in the same method. Most of those were relaxed by a learned potential and then loosely by DFT, which in a few left the potential's cell as it was.", "In our tests the cohesive energies of 22 transition metals missed by 0.4 eV per atom on average, and a compound carries its elements' errors in proportion.", "The states at the Fermi level are averaged over about 0.1 eV.", "A label such as V1 counts that element's sites, in the structure's order.", "The formation energy is relative to bcc V, fcc Rh, fcc Pd (ferromagnetic in r²SCAN, unlike the real metal; the moments lower that metal by about 10 meV per Pd atom) and fcc Pt.", "Our list of phases has no other structure of this formula, so none was compared.", "r²SCAN can give a metal moments that are too large, or that the real one lacks, and can choose the wrong order.", "r²SCAN's large moments on V made several metals' volumes over 5% too large in our tests."], "caution": "Some of these results are doubtful; see the notes after them.", "structure": {"cell": {"a": 3.86, "b": 8.188, "c": 5.443}, "sites": [["V", "2a", 0, 0.1661, 0], ["V", "2b", 0.5, 0.3482, 0.275], ["Rh", "2a", 0, 0.4845, 0.0274], ["Pd", "2a", 0, 0.1706, 0.5001], ["Pd", "2b", 0.5, 0.0107, 0.2477], ["Pt", "2b", 0.5, 0.3314, 0.7717]], "relaxed_in": "r²SCAN", "before_relaxation": {"source": "a calculated one from the Alexandria database", "space_group": "Pmc2_1", "cell": {"a": 3.903, "b": 8.2, "c": 5.451}, "sites": [["V", "2a", 0, 0.1675, 0], ["V", "2b", 0.5, 0.3466, 0.2744], ["Rh", "2a", 0, 0.4824, 0.0318], ["Pd", "2a", 0, 0.1703, 0.4992], ["Pd", "2b", 0.5, 0.0117, 0.2484], ["Pt", "2b", 0.5, 0.3305, 0.7752]]}}, "values": {"formation_energy_eV_per_atom": -0.393, "energy_above_hull_meV_per_atom": 51, "cohesive_energy_eV_per_atom": 5.17, "band_gap_eV": 0.0, "states_at_fermi_level_per_eV_per_atom": 0.81, "unenhanced_sommerfeld_coefficient_mJ_per_K2_per_mol_of_atoms": 1.92, "density_g_per_cm3": 11.83, "volume_Å3_per_atom": 14.34, "magnetic_order": "antiferromagnetic", "kind_of_order_is_decided_in_this_method": true, "net_moment_μB_per_formula_unit": 0.0, "formation_energy_with_spin_orbit_eV_per_atom": -0.39, "band_gap_with_spin_orbit_eV": 0.0, "states_at_fermi_level_with_spin_orbit_per_eV_per_atom": 0.82, "dimensions_of_bonding": 3, "is_polar": true, "nearest_neighbours_Å": {"V–Rh": 2.6, "V–Pt": 2.62, "V–Pd": 2.68, "Pd–Pd": 2.71}, "neighbours": {"V1": "1 Rh at 2.61 Å, 2 Pt at 2.66 Å, 7 Pd at 2.68 to 2.78 Å and 2 V at 2.86 Å [cuboctahedron]", "V2": "4 Rh (2 at 2.60 and 2 at 2.74 Å), 3 Pt (1 at 2.62, 1 at 2.71 and 1 at 2.74 Å), 3 Pd (2 at 2.71 and 1 at 2.77 Å) and 2 V at 2.86 Å [cuboctahedron]", "Rh": "5 V (2 at 2.60, 1 at 2.61 and 2 at 2.74 Å), 4 Pt (2 at 2.69 and 2 at 2.79 Å), 2 Rh at 2.73 Å and 1 Pd at 2.83 Å [cuboctahedron]", "Pd1": "4 Pd (2 at 2.71 and 2 at 2.78 Å), 5 V (2 at 2.71, 2 at 2.72 and 1 at 2.76 Å), 2 Pt at 2.76 Å and 1 Rh at 2.83 Å [cuboctahedron]", "Pd2": "5 V (2 at 2.68, 1 at 2.77 and 2 at 2.78 Å), 6 Pd (2 at 2.71, 2 at 2.73 and 2 at 2.78 Å) and 1 Pt at 2.80 Å [cuboctahedron]", "Pt": "5 V at 2.62 to 2.74 Å, 4 Rh (2 at 2.69 and 2 at 2.79 Å) and 3 Pd (2 at 2.76 and 1 at 2.80 Å) [cuboctahedron]"}, "shortest_distances_of_other_pairs_Å": {"Pt–Pt": 3.86}, "lowest_mixture_of_other_formulas": [{"formula": "VPd3", "space_group": "I4/mmm", "share_of_atoms": 0.444, "formation_energy_eV_per_atom": -0.278, "structure_is_from": "the Materials Project"}, {"formula": "VPt", "space_group": "Pmma", "share_of_atoms": 0.333, "formation_energy_eV_per_atom": -0.678, "structure_is_from": "the Materials Project"}, {"formula": "VRh3", "space_group": "P6_3/mmc", "share_of_atoms": 0.222, "formation_energy_eV_per_atom": -0.424, "structure_is_from": "the Materials Project"}], "energy_above_that_mixture_meV_per_atom": 51}, "notes_on_the_results": {"notes": ["The VRh₃ in the mixture lies 9 meV per atom below a measured form, which is in space group Pm-3m (COD 1523066).", "In its magnetic order, a distortion shifts atoms by up to 0.01 Å, which is averaged out in the structure that is given."]}, "run_times": {"relaxation_and_ground_state": ["The learned potential PET-OMat, first guess at the structure, which DFT may not use (12 atoms): 9 s on 4 vCPUs (AMD EPYC).", "r²SCAN single point, 4 runs (12 atoms): from 27 s (48 k-points, spin-polarised) to 74 s (240 k-points, spin-polarised, light settings) on 4 vCPUs (Intel Xeon), summing to 3.2 min.", "r²SCAN single point, 24 runs (spin-polarised): from 17 s (12 atoms, 240 k-points, light settings) to 2.7 min (24 atoms, 144 k-points, light settings) on 16 vCPUs, summing to 22 min.", "r²SCAN relaxation, 4 runs (spin-polarised): from 36 s (12 atoms, 210 k-points, 6 steps) to 84 s (24 atoms, 280 k-points, 5 steps) on 16 vCPUs, summing to 4.5 min.", "r²SCAN single point with band energies (24 atoms, 280 k-points, bands at 186 k-points, spin-polarised): 3.1 min on 16 vCPUs (Intel Xeon).", "r²SCAN single point with density of states (24 atoms, 54 k-points, 432-point k-mesh for the density of states, spin-polarised): 68 s on 16 vCPUs (AMD EPYC).", "r²SCAN+SOC single point with density of states (24 atoms, 54 k-points, 432-point k-mesh for the density of states): 3.0 min on 16 vCPUs (AMD EPYC).", "Together these used 9.3 vCPU-hours."]}}